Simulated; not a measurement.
{"formula": "Nb4VMn5", "space_group": "P4/mmm", "property": "magnetic ground state among collinear orders", "method": {"name": "r²SCAN", "program": "dft", "known_error": "On metals of V to Ni other than oxides and halides in our tests, it told rightly whether a magnet has a net moment or is an antiferromagnet in 82 of 96, made strong magnets' net moments 14% too large on average, and gave moments to 13 of 22 that have no magnetic order. Its competing phases and elements may have used any of our builds. Put on one zero, their energies agreed within 0.13 meV per atom in nine of ten, but about one magnetic run in fifty ended in another state."}, "notes": ["The moments are spins alone, and a site's is that within a sphere whose radius is about 0.4 of its atom's shortest bond.", "A label such as Nb1 counts that element's sites, in the structure's order.", "Plain r²SCAN's moments in the antiferromagnetic metals that we tested were about right where the measured ones are large, but 1 to 2 μB too high where those are about 2 μB or less. Plain r²SCAN also gives moments, small or large, to many metals that have no magnetic order."], "caution": "Some of these results are doubtful; see the notes after them.", "values": {"magnetic_order": "antiferromagnetic", "kind_of_order_is_decided_in_this_method": false, "net_moment_μB_per_formula_unit": 0.0, "site_moments_μB": {"Nb1": [0.37, -0.37], "V": [2.05, -2.05], "Mn2": [2.86, -2.86]}, "list_of_orders": [{"order": "the ground state's order (spins opposed in all of the Mn2–V pairs at 2.60 Å, none of the Mn2–Mn2 pairs at 2.91 Å and all at 12.57 Å)", "energy_meV_per_magnetic_atom": -0.8}, {"order": "spins opposed in all of the Mn2–V pairs at 2.60 Å, none of the Mn2–Mn2 pairs at 2.91 Å and none at 12.57 Å", "energy_meV_per_magnetic_atom": 0}, {"order": "no moments", "energy_meV_per_magnetic_atom": 225}]}, "structure": {"cell": {"a": 3.044, "c": 15.475}, "sites": [["Nb", "2g", 0, 0, 0.2045], ["Nb", "2g", 0, 0, 0.4013], ["V", "1a", 0, 0, 0], ["Mn", "1d", 0.5, 0.5, 0.5], ["Mn", "2h", 0.5, 0.5, 0.094], ["Mn", "2h", 0.5, 0.5, 0.3021]], "relaxed_in": "r²SCAN", "starting_structure": "a calculated one from the Alexandria database"}, "ground_state": {"method": "r²SCAN", "program": "dft", "energy_above_hull_meV_per_atom": 76}, "notes_on_the_results": {"notes": ["By their coarse meshes of k-points, the list's energies can be several meV off.", "The magnetic order is undecided, since the lowest states are too close to rank with confidence. One of them has a net moment of 2.1 μB per formula unit, and the values are for another. Spins are opposed in all of the Mn2–V pairs at 2.60 Å and in none of the Mn2–Mn2 pairs at 2.91 Å. The spins form alternating (001) layers, 1.4 to 12.6 Å apart.", "This is the lowest state found from 22 collinear starts. The list's distances and energies, per magnetic atom, are from rougher runs with fewer k-points, on the structure relaxed from parallel spins. With the full k-points, and relaxed only where that promised a gain, this state lies 1.3 meV per magnetic atom below the state that parallel spins led to. Relaxing this order promised next to no gain, so its structure is the one to which the parallel start relaxed. Some spins of a parallel start turned over by themselves, so there is no relaxed parallel state to compare with. The list leaves out further states, from +274 up. The atoms that count as magnetic here are all of the V and 2/5 of the Mn."]}}